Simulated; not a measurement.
{"formula": "(N2H6)(AsF3)F2", "space_group": "Ama2", "property": "refractive index and optical absorption", "method": {"name": "r²SCAN+rVV10 by independent particles, moved to HSE06's gap, without excitons, local fields, phonons or spin–orbit coupling", "program": "dft", "known_error": "In our tests on three crystals of molecules or rare-gas atoms the refractive index was 6 to 9% too high, partly because their relaxed cells are denser than the measured ones."}, "notes": ["The onsets rest on HSE06's gap, which is too narrow in such crystals, and leave out excitons, which lower a real edge and so take back much of that error, or reverse it. In our two tests, that gap lay 0.3 and 0.4 eV above the measured edge of absorption.", "Coordinates of k are in the reciprocal axes of the conventional cell.", "The remaining notes are on the crystal's structure and ground state.", "In a crystal of molecules, the gap in r²SCAN+rVV10 was typically 35 to 45% narrower than by G₀W₀ in our tests."], "structure": {"cell": {"a": 14.703, "b": 7.925, "c": 4.274}, "sites": [["As", "4b", 0.25, 0.2504, 0], ["N", "8c", 0.0489, 0.0046, 0.2285], ["H", "8c", 0.0675, 0.1328, 0.2291], ["H", "8c", 0.0714, 0.4415, 0.9327], ["H", "8c", 0.0726, 0.4415, 0.5265], ["F", "4b", 0.25, 0.4353, 0.7692], ["F", "8c", 0.0865, 0.3318, 0.2242], ["F", "8c", 0.1662, 0.1564, 0.7657]], "relaxed_in": "r²SCAN+rVV10", "starting_structure": "a measured one from the Crystallography Open Database"}, "values": {"refractive_index_at_long_wavelengths": 1.54, "electronic_permittivity": 2.38, "refractive_index_at_589_nm": 1.56, "refractive_index_at_589_nm_by_polarisation": {"along a": 1.57, "along b": 1.57, "along c": 1.52}, "birefringence_at_long_wavelengths": 0.043, "birefringence_at_589_nm": 0.047, "abbe_number": 62, "onset_of_direct_absorption_at_1_per_μm_eV": 6.87, "onset_above_band_gap_eV": 0.22, "onset_of_direct_absorption_at_10_per_μm_eV": 6.99, "direct_absorption_at_589_nm_per_μm": 0, "efficiency_of_an_ideal_solar_cell_0.5_μm_thick_by_direct_absorption_percent": 0.0}, "ground_state": {"method": "r²SCAN+rVV10", "program": "dft", "energy_above_hull_meV_per_atom": 90, "magnetic_order": "none"}, "notes_on_the_results": {"notes": ["Every transition is moved up by 1.15 eV, which makes the least direct gap 6.87 eV, as in HSE06. The band gap in HSE06 is 6.66 eV, and without phonons nothing is absorbed between the two.", "The transition across r²SCAN+rVV10's least direct gap, at the zone-boundary point k = (0, 1, 0), is allowed: its Kane energy 2|p|²/m is 1.29 eV, as a mean over polarisations (0.00 along a, 3.9 along b and 0.00 along c). Another strong transition lies only 0.13 eV higher, and isn't counted.", "Some polarisation reaches 1 per μm at 6.87 eV, and at 7.78 eV all of them do, a spread of 0.91 eV. By axis, it is first reached at 7.78 eV along a, 6.87 eV along b and 7.02 eV along c.", "Up to 14 eV, the mean ε₂, smoothed by 0.1 eV, has 6 peaks, of which the lowest in energy and the most prominent are 0.96 at 7.2 eV, 3.0 at 8.2 eV, 1.5 at 9.5 eV and 1.9 at 12.6 eV.", "The remaining notes are on the crystal's structure and ground state.", "Its volume ends 10% smaller than in the measured structure from which it began. The calculation leaves out thermal and zero-point expansion.", "The crystal's relaxation began in space group Pnn2 with 56 atoms in the primitive cell, and ended within 0.03 Å of the higher symmetry of space group Ama2."]}, "run_times": {"this_property": ["HSE06 single point with band energies (28 atoms, 30 k-points, bands at 4 k-points): 35 s on 16 vCPUs (Intel Xeon).", "r²SCAN+rVV10 single point with independent-particle optics (28 atoms, 96 k-points, 134 bands, k·p interpolation between the k-points): 30 s on 16 vCPUs (Intel Xeon).", "r²SCAN+rVV10 single point with independent-particle optics (28 atoms, 96 k-points, 1 k-point for the optics, 48 empty bands): 22 s on 16 vCPUs (Intel Xeon).", "Together these used 23 vCPU-minutes."]}}